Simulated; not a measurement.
{"formula": "CoPt9Al2", "space_group": "P4/mmm", "property": "Bader charges", "method": {"name": "r²SCAN, with Bader's analysis of the density", "program": "our DFT code", "known_error": "In our tests on over 100 crystals, our DFT code's and VASP's mean charges of an element differed by 0.01 e in the median, and by about 0.3 e at most, in perchlorates, where our DFT code's match a calculation with all the electrons."}, "notes": ["Sites are numbered by element in the order of the structure's list, and are given only where an element's atoms differ by 0.05 e or more.", "A Bader charge is not an oxidation state: in a salt it's usually smaller, and in an alloy it also counts how the atoms share the space.", "Our own script averages the atoms' charges, and gives any maximum of the density on a bond between two like atoms of a non-metal or metalloid to those atoms.", "Electrons between the atoms, as in an electride, count as an atom's unless the density has a maximum there.", "The values leave out spin–orbit coupling.", "The remaining notes are on the crystal's structure and ground state.", "r²SCAN puts the magnetic metals Cr, Fe and Co too low in energy beside many of their compounds, so one that has been made can seem unstable, most of all where that element is among its competing phases.", "r²SCAN can give a metal moments that are too large, or that the real one lacks, and can choose the wrong order."], "structure": {"cell": {"a": 3.881, "c": 11.672}, "sites": [["Co", "1a", 0, 0, 0], ["Pt", "1c", 0.5, 0.5, 0], ["Pt", "2e", 0, 0.5, 0.5], ["Pt", "2h", 0.5, 0.5, 0.3334], ["Pt", "4i", 0, 0.5, 0.166], ["Al", "2g", 0, 0, 0.3324]], "relaxed_in": "r²SCAN", "starting_structure": "a calculated one from the Alexandria database"}, "values": {"mean_charges_e": {"Co": 0.8, "Pt": -0.57, "Al": 2.18}, "charges_of_unlike_sites_e": {"Pt1": -0.26, "Pt2": -0.71, "Pt3": -0.73, "Pt4": -0.51}, "mean_basin_volumes_Å3": {"Co": 9.8, "Pt": 17.3, "Al": 5.1}}, "ground_state": {"method": "r²SCAN", "program": "our DFT code", "energy_above_hull_meV_per_atom": 18, "magnetic_order": "ferromagnetic"}, "run_times": {"this_property": ["Our DFT code, r²SCAN single point with Bader charges (12 atoms, 648 k-points, spin-polarised): 39 s on 16 vCPUs (AMD EPYC)."]}}